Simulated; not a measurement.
{"formula": "Rb2CeP2S7", "space_group": "C2", "property": "electric field gradients and quadrupole couplings", "method": {"name": "r²SCAN+rVV10", "program": "dft", "known_error": "In our tests on 74 crystals, none a known magnet or with a U, 83 quadrupole couplings lay typically 10% from the measured ones, but small ones can be far off, and in four salts with nearly degenerate d orbitals Fe's Mössbauer splittings were mostly 1.6 to 3 times too large."}, "notes": ["The gradients are for atoms at rest. Vzz is the tensor's principal value of largest size. A coupling is the size of eQVzz/h, for the isotope's tabulated quadrupole moment Q (Stone, IAEA, INDC(NDS)-0833, 2021). A site's number counts its element's sites in the structure's order.", "Spin–orbit coupling is left out, which can move the gradients at and beside Ce. In our tests it moved some heavy elements' by next to nothing, and Bi's in Bi₂Se₃ by over half.", "The gradients are those of the magnetic state, whose order, uneven filling of the orbitals or slight distortion can give a site a gradient or an asymmetry that the structure's symmetry forbids. Where it makes a site's atoms differ, the largest is given. An NQR line leaves out the hyperfine field of that order, which would split it.", "The remaining notes are on the crystal's structure and ground state.", "r²SCAN leaves the 4f electron of trivalent Ce at the Fermi level, which can make an insulator a metal. A partly filled 4f shell has several states in r²SCAN, and a calculation can end in one that is up to 0.1 eV per atom above the lowest.", "r²SCAN+rVV10 can choose the wrong magnetic order, or give one to a crystal that really has none."], "caution": "Some of these results are doubtful; see the notes after them.", "structure": {"cell": {"a": 22.787, "b": 6.771, "c": 8.805, "beta": 100.77}, "sites": [["Rb", "4c", 0.0307, 0, 0.2671], ["Rb", "4c", 0.1969, 1.0095, 0.8638], ["Ce", "4c", 0.1562, 0.5162, 0.4523], ["P", "4c", 0.0292, 0.5001, 0.6159], ["P", "4c", 0.2025, 0.9772, 0.2751], ["S", "4c", 0.0258, 0.5003, 0.2311], ["S", "4c", 0.0796, 0.7481, 0.6143], ["S", "4c", 0.0809, 0.2565, 0.6099], ["S", "4c", 0.155, 0.2255, 0.2029], ["S", "4c", 0.1582, 0.7391, 0.1676], ["S", "4c", 0.2144, 0.4993, 0.7766], ["S", "4c", 0.2123, 0.9282, 0.5095]], "relaxed_in": "r²SCAN+rVV10", "starting_structure": "a guess, made by putting other elements into another crystal's structure, and relaxing or resizing it with learned potentials"}, "values": {"sites": {"Rb1": {"Vzz_1e21_V_per_m2": 5.46, "asymmetry": 0.6, "Vzz_axis": "at 81° to its shortest bond (to S)", "isotope": "87Rb", "quadrupole_coupling_size_MHz": 17.6, "highest_NQR_line_MHz": 9.31}, "Rb2": {"Vzz_1e21_V_per_m2": 1.8, "asymmetry": 0.69, "Vzz_axis": "at 65° to its shortest bond (to S)", "isotope": "87Rb", "quadrupole_coupling_size_MHz": 5.8, "highest_NQR_line_MHz": 3.12}, "Ce": {"Vzz_1e21_V_per_m2": null}, "P1": {"Vzz_1e21_V_per_m2": 1.31, "asymmetry": 0.82}, "P2": {"Vzz_1e21_V_per_m2": 1.36, "asymmetry": 0.23}, "S1": {"Vzz_1e21_V_per_m2": 18.4, "asymmetry": 0.24, "isotope": "33S", "quadrupole_coupling_size_MHz": 30.9, "highest_NQR_line_MHz": 15.6}, "S2": {"Vzz_1e21_V_per_m2": 17.4, "asymmetry": 0.14, "isotope": "33S", "quadrupole_coupling_size_MHz": 29.2, "highest_NQR_line_MHz": 14.6}, "S3": {"Vzz_1e21_V_per_m2": 17.6, "asymmetry": 0.19, "isotope": "33S", "quadrupole_coupling_size_MHz": 29.6, "highest_NQR_line_MHz": 14.9}, "S4": {"Vzz_1e21_V_per_m2": 18.3, "asymmetry": 0.21, "isotope": "33S", "quadrupole_coupling_size_MHz": 30.7, "highest_NQR_line_MHz": 15.5}, "S5": {"Vzz_1e21_V_per_m2": 17.5, "asymmetry": 0.14, "isotope": "33S", "quadrupole_coupling_size_MHz": 29.4, "highest_NQR_line_MHz": 14.7}, "S6": {"Vzz_1e21_V_per_m2": 17.8, "asymmetry": 0.21, "isotope": "33S", "quadrupole_coupling_size_MHz": 29.9, "highest_NQR_line_MHz": 15.1}, "S7": {"Vzz_1e21_V_per_m2": 16.3, "asymmetry": 0.19, "isotope": "33S", "quadrupole_coupling_size_MHz": 27.4, "highest_NQR_line_MHz": 13.8}}}, "ground_state": {"method": "r²SCAN+rVV10", "program": "dft", "energy_above_hull_meV_per_atom": 9, "magnetic_order": "ferromagnetic", "kind_of_order_is_decided_in_this_method": false}, "notes_on_the_results": {"notes": ["In 10²¹ V/m², Vzz comes out as −8.38 (asymmetry 0.38) at Ce. That isn't given as a value, since the f shell may be partly filled, and this calculation can't be relied on for which of its orbitals are filled.", "Where the asymmetry is near 1, Vzz's sign and axis say little.", "The remaining notes are on the crystal's structure and ground state.", "The crystal's relaxation moved far from the starting structure.", "The magnetic order is undecided, since the lowest states are too close to rank with confidence.", "The gap depends on the order: in r²SCAN+rVV10 and on the same k-points, another state, with opposed spins and no net moment, has a gap that is 0.07 eV wider.", "Beside the open 4f shell of trivalent Ce, the gap in r²SCAN+rVV10 usually opens at the 4f levels, and one of this size was typically a third of HSE06's in our tests."]}, "run_times": {"this_property": ["r²SCAN+rVV10 single point with electric field gradients, with its SCF unconverged (24 atoms, 144 k-points, spin-polarised): 9.5 min on 16 vCPUs (AMD EPYC).", "r²SCAN+rVV10 single point with electric field gradients (24 atoms, 144 k-points, spin-polarised): 29 min on 16 vCPUs (Intel Xeon).", "Together these used 10 vCPU-hours."]}}